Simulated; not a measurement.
{"formula": "ErNiB4", "space_group": "I4/mmm", "property": "Bader charges", "method": {"name": "r²SCAN, with Bader's analysis of the density", "program": "our DFT code", "known_error": "In our tests on ten compounds of lanthanides with 4f in the core, our DFT code's charge on the lanthanide was 0.03 to 0.08 e higher than VASP's, and no other element's differed by more."}, "notes": ["Sites are numbered by element in the order of the structure's list, and are given only where an element's atoms differ by 0.05 e or more.", "A Bader charge is not an oxidation state: in a salt it's usually smaller, and in an alloy it also counts how the atoms share the space.", "Our own script averages the atoms' charges, and gives any maximum of the density on a bond between two like atoms of a non-metal or metalloid to those atoms.", "Electrons between the atoms, as in an electride, count as an atom's unless the density has a maximum there.", "The remaining notes are on the crystal's structure and ground state.", "Er is calculated as trivalent, with its 4f electrons held in the core, so their moment and levels are left out. Its PAW file is pslibrary's, regenerated with an added f projector that was set by agreement with VASP."], "caution": "The crystal's structure or ground state is in some doubt; see the notes after the results.", "values": {"mean_charges_e": {"Er": 1.81, "Ni": -0.11, "B": -0.42}, "charges_of_unlike_sites_e": {"B1": -0.36, "B2": -0.48}, "mean_basin_volumes_Å3": {"Er": 13.5, "Ni": 11.2, "B": 8.6}}, "structure": {"cell": {"a": 7.465, "c": 8.46}, "sites": [["Er", "4d", 0, 0.5, 0.25], ["Er", "4e", 0, 0, 0.2962], ["Ni", "8i", 0.2277, 0, 0], ["B", "16l", 0.2239, 0.3884, 0], ["B", "16m", 0.2325, 0.2325, 0.1528]], "relaxed_in": "r²SCAN", "starting_structure": "a measured one from the Crystallography Open Database"}, "ground_state": {"method": "r²SCAN", "program": "our DFT code", "energy_above_hull_meV_per_atom": 0, "magnetic_order_without_4f_moments": "none"}, "notes_on_the_results": {"notes": ["The remaining notes are on the crystal's structure and ground state.", "Learned potentials relaxed some other structures of this formula and put them higher, and DFT didn't calculate them, so one may still be lower."]}, "run_times": {"this_property": ["Our DFT code, r²SCAN single point with Bader charges (24 atoms, 384 k-points): 18 s on 16 vCPUs (AMD EPYC)."]}}